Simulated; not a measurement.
{"formula": "Sm3Si6N11", "space_group": "P4bm", "property": "dielectric response", "method": {"name": "r²SCAN perturbation theory, at 0 K", "program": "our DFT code", "known_error": "In our tests against measurements, in r²SCAN, electronic permittivities of main-group and closed-shell compounds were typically 4% too high (65 crystals), and static ones under 20 were 4% off (85, mostly measured at room temperature), but no tested crystal had 4f in the core without being an oxide."}, "notes": ["The indices and the reflectance, at normal incidence, hold well below the gap and above the vibrations, and the polarisability is by Clausius and Mossotti's relation. A single permittivity is a mean over directions, and the single index and the reflectance follow from the mean electronic permittivity. The principal indices are listed lowest first, and the birefringence is their spread.", "Tensors have x along a and y in the plane of a and b, and a Born tensor is that of the atom at its site's listed position, with a row for each direction of the field. An element's sites are numbered in the structure's order.", "The listed frequencies are harmonic, at Γ and transverse, with each degenerate set given once. Stability away from Γ wasn't calculated.", "The static permittivity is for a cell that keeps its shape, so it leaves out any part from a piezoelectric strain.", "The remaining notes are on the crystal's structure and ground state.", "Sm is calculated as trivalent, with its 4f electrons held in the core, so their moment and levels are left out. Its PAW file is pslibrary's, regenerated with an added f projector that was set by agreement with VASP.", "Sm's empty 4f level may really lie below the conduction band, and narrow the gap.", "The gap in r²SCAN is usually too narrow, unless a real 4f level lies inside it."], "structure": {"cell": {"a": 10.004, "c": 4.854}, "sites": [["Sm", "2a", 0, 0, 0], ["Sm", "4c", 0.1821, 0.6821, 0.0159], ["Si", "4c", 0.3819, 0.8819, 0.0605], ["Si", "8d", 0.0793, 0.2088, 0.5494], ["N", "2b", 0.5, 0, 0.0907], ["N", "4c", 0.3472, 0.8472, 0.7134], ["N", "8d", 0.0773, 0.2271, 0.1958], ["N", "8d", 0.0796, 0.8199, 0.6651]], "relaxed_in": "r²SCAN", "starting_structure": "a calculated one from the Materials Project"}, "values": {"static_permittivity": 13.1, "electronic_permittivity": 4.99, "ionic_permittivity": 8.16, "refractive_index": 2.23, "principal_refractive_indices": [2.191, 2.253, 2.253], "birefringence": 0.063, "reflectance_below_the_gap": 0.145, "electronic_polarisability_Å3_per_formula_unit": 33.1, "static_permittivity_tensor": [[14.2, 0, 0], [0, 14.2, 0], [0, 0, 11.1]], "electronic_permittivity_tensor": [[5.08, 0, 0], [0, 5.08, 0], [0, 0, 4.8]], "born_charges_e": [{"site": "Sm1", "mean": 3.64, "tensor": [[3.8, -0.05, 0], [0.05, 3.8, 0], [0, 0, 3.32]]}, {"site": "Sm2", "mean": 3.78, "tensor": [[4.08, -0.27, -0.15], [-0.27, 4.08, -0.15], [-0.16, -0.16, 3.19]]}, {"site": "Si1", "mean": 3.24, "tensor": [[3.46, 0.45, 0.08], [0.45, 3.46, 0.08], [0, 0, 2.79]]}, {"site": "Si2", "mean": 3.19, "tensor": [[3.21, 0.42, 0.02], [0.23, 2.7, -0.35], [0.04, -0.26, 3.66]]}, {"site": "N1", "mean": -2.94, "tensor": [[-3.76, -0.73, 0], [-0.73, -3.76, 0], [0, 0, -1.3]]}, {"site": "N2", "mean": -2.63, "tensor": [[-2.41, 0.49, -0.26], [0.49, -2.41, -0.26], [-0.16, -0.16, -3.07]]}, {"site": "N3", "mean": -2.75, "tensor": [[-2.47, -0.27, 0.12], [-0.22, -2.74, 0.3], [0.06, 0.27, -3.05]]}, {"site": "N4", "mean": -2.81, "tensor": [[-3.36, -0.06, -0.2], [-0.01, -2.5, 0.18], [-0.19, 0.09, -2.57]]}], "infrared_active_frequencies_cm-1": [78, 108, 108, 138, 150, 158, 185, 191, 197, 212, 230, 266, 287, 299, 315, 369, 400, 405, 420, 449, 454, 475, 478, 501, 522, 554, 555, 580, 583, 648, 669, 675, 691, 722, 727, 773, 862, 866, 883, 926, 937, 964, 981, 1016, 1036, 1181], "permittivity_that_each_adds": [0.01, 0.15, 0.66, 0.01, 0.1, 0.81, 0.75, 0.8, 1.11, 0.0, 0.12, 0.06, 0.03, 0.08, 0.03, 0.01, 0.23, 0.0, 0.19, 0.09, 0.33, 0.01, 0.39, 0.12, 0.16, 0.13, 0.02, 0.0, 0.03, 0.04, 0.12, 0.06, 0.02, 0.08, 0.11, 0.19, 0.22, 0.28, 0.24, 0.04, 0.03, 0.03, 0.03, 0.13, 0.02, 0.06], "other_optical_frequencies_cm-1": [86, 100, 110, 126, 171, 198, 217, 229, 230, 259, 295, 297, 303, 335, 357, 405, 406, 421, 438, 451, 501, 503, 517, 559, 575, 625, 657, 673, 700, 730, 747, 769, 856, 872, 917, 918, 957, 961, 967, 1025, 1067], "highest_polar_longitudinal_frequency_cm-1": 1201}, "ground_state": {"method": "r²SCAN", "program": "our DFT code", "energy_above_hull_meV_per_atom": 0, "magnetic_order_without_4f_moments": "none"}, "notes_on_the_results": {"notes": ["Of the 8.16 that the ions add to the mean permittivity, 1.11 comes from the vibration at 197 cm⁻¹ (kinetic energy 44% N, 35% Si and 21% Sm), 0.81 from that at 158 cm⁻¹ (76% Sm, 13% N and 11% Si) and 0.80 from that at 191 cm⁻¹ (48% Sm, 28% N and 24% Si). The lowest vibration that adds 0.1 or more is at 108 cm⁻¹ (93% Sm), and adds 0.15. The polar vibrations' mean frequency, weighted by what each adds and taken over inverse squares, is 205 cm⁻¹.", "The lowest optical vibration's kinetic energy is 89% Sm, and the highest one's 82% N and 18% Si."]}, "run_times": {"this_property": ["Our DFT code, r²SCAN DFPT Γ-point phonons, permittivity and Born charges with their ground state (40 atoms, 24 k-points, 96-point k-mesh for the field's response in a reduced basis): 8.6 min on 16 vCPUs (Intel Xeon 6975P-C)."]}}